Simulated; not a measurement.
{"formula": "Cu3NbTeSe3", "space_group": "R3m", "property": "refractive index and optical absorption", "method": {"name": "r²SCAN by independent particles, moved to HSE06's gap, without excitons, local fields, phonons or spin–orbit coupling", "program": "dft", "known_error": "In our tests on 54 crystals with direct gaps over 1.2 eV, it missed the refractive index measured below the gap by 3% on average, while Abbe numbers were about a quarter too high, and absorption near the edge was often only half the measured."}, "notes": ["If p, d or f levels of Te form a band edge, spin–orbit coupling mixes them, which can brighten a weak or forbidden transition, though not one that parity forbids, and can shrink the spread between polarisations.", "The onsets share the error of HSE06's gap. In our tests on nine compounds of Cu with an early transition metal, HSE06 was usually too wide, by 0.3 eV on average, and in two such oxides of Ag it was within 0.25.", "Coordinates of k are in the reciprocal axes of the conventional cell.", "The remaining notes are on the crystal's structure and ground state.", "r²SCAN puts Cu's and Ag's filled d levels too high, so such a compound's gap is typically 0.6 to 1.1 eV too narrow, and can close."], "values": {"refractive_index_at_long_wavelengths": 2.79, "electronic_permittivity": 7.8, "refractive_index_at_589_nm": 3.17, "refractive_index_at_589_nm_by_polarisation": {"across c": 3.13, "along c": 3.24}, "birefringence_at_long_wavelengths": 0.07, "birefringence_at_589_nm": 0.113, "abbe_number": null, "onset_of_direct_absorption_at_1_per_μm_eV": 2.58, "onset_above_band_gap_eV": 0.66, "onset_of_direct_absorption_at_10_per_μm_eV": 2.74, "direct_absorption_at_589_nm_per_μm": 0, "efficiency_of_an_ideal_solar_cell_0.5_μm_thick_by_direct_absorption_percent": 8.0}, "structure": {"cell": {"a": 8.19, "c": 9.767}, "sites": [["Cu", "9b", 0.165, 0.835, 0], ["Nb", "3a", 0, 0, 0.1674], ["Te", "3a", 0, 0, 0.4388], ["Se", "9b", 0.1711, 0.8289, 0.7498]], "relaxed_in": "r²SCAN", "starting_structure": "a calculated one from the Open Quantum Materials Database"}, "ground_state": {"method": "r²SCAN", "program": "dft", "energy_above_hull_meV_per_atom": 0, "magnetic_order": "none"}, "notes_on_the_results": {"notes": ["Every transition is moved up by 0.67 eV, which makes the least direct gap 2.50 eV, as in HSE06. The band gap in HSE06 is 1.92 eV, and without phonons nothing is absorbed between the two.", "The transition across r²SCAN's least direct gap, at the zone-boundary point k = (0.5, 0, 0.5), is weak: its Kane energy 2|p|²/m is 0.06 eV, as a mean over polarisations (0.09 across c and 0.00 along c). The first transition at that point whose mean Kane energy is 1 eV or more lies 1.56 eV higher.", "Some polarisation reaches 1 per μm at 2.55 eV, and at 2.64 eV all of them do, a spread of 0.09 eV. By axis, it is first reached at 2.55 eV across c and 2.64 eV along c.", "Up to 9 eV, the mean ε₂, smoothed, has peaks of 11 at 3.2 eV, 12 at 4.1 eV and 7.8 at 6.4 eV.", "The mean index rises by 0.5341 from 656 to 486 nm, for an Abbe number of 4.1, which doesn't count, since the crystal absorbs at or near those wavelengths.", "Sunlight (AM1.5G) offers 16.5 mA/cm² above the band gap of 1.92 eV, of which a film 500 nm thick on a mirror, with no reflection at its front, absorbs 5.5 by direct transitions. With only the radiative loss of a perfect absorber with that gap, a film's efficiency would be 8.0%. With so indirect a gap a real film also absorbs with a phonon's help, as silicon does, and could be far more efficient.", "Spin–orbit coupling, which is left out, narrows the band gap by 0.10 eV, but hardly changes the least direct one."]}, "run_times": {"this_property": ["HSE06 single point with band energies (8 atoms, 108 k-points, bands at 3 k-points): 70 s on 16 vCPUs (AMD EPYC).", "r²SCAN single point with independent-particle optics, 2 runs (8 atoms, 108 k-points): 20 s (1 k-point for the optics, 20 empty bands) and 9.1 min (41 empty bands) on 4 vCPUs (AMD EPYC).", "Together these used 56 vCPU-minutes."]}}